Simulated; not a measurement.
{"title": "Infrared bands before and after a step. Inhibitor's displacement, on hydroxylated α-Al₂O₃(0001), with 15.3 bridging OH per nm²: first SiMe₃(NMe₂) binds at O–H and loses NMe₂ as HNMe₂; and in this step Al₂Me₆ displaces the grafted silyl group, which leaves with Me", "sort": "inhibitor's displacement", "process": "Steps of this sort occur in area-selective deposition. These molecules and this surface are one of many combinations that were calculated for comparison, and need not be a working process.", "equation": "O–SiMe₃* + Al₂Me₆ → O–Al₂Me₅* + SiMe₄", "notation": "A star marks what is bound to the surface. The atoms before a grafted atom count the surface's hydrogens that its ligands have taken, and it may be bonded to more. Me is methyl and NMe₂ is dimethylamido.", "surface": "hydroxylated α-Al₂O₃(0001), with 15.3 bridging OH per nm², carrying the product of O–H* + SiMe₃(NMe₂) → O–SiMe₃* + HNMe₂. Its Si atom is bonded to one O of the face's own", "molecules": ["SiMe₃(NMe₂), (dimethylamino)trimethylsilane (DMATMS)", "Al₂Me₆, trimethylaluminium dimer"], "series": [{"series": "on several surfaces: first SiMe₃(NMe₂) binds at X–H and loses NMe₂ as HNMe₂; and in this step Al₂Me₆ displaces the grafted silyl group, which leaves with Me", "what_changes": "the surface", "here": "hydroxylated α-Al₂O₃(0001), with 15.3 bridging OH per nm²"}, {"series": "on hydroxylated α-Al₂O₃(0001), with 15.3 bridging OH per nm²: first SiMe₃(NMe₂) binds at O–H and loses NMe₂ as HNMe₂; and in this step a precursor of Al displaces the grafted silyl group, which leaves with Me", "what_changes": "the rest of the precursor", "here": "Al₂Me₆"}], "method": {"structures": "The slab was cut from the bulk crystal, with 4 Al–O₃–Al layers, of which the lowest is held. Each outer Al was replaced by three H. Its back is bare and relaxed. The cell has r²SCAN+rVV10's own lattice constants. A learned potential (or in a few steps a rule) proposed the step's product, and r²SCAN+rVV10 in our DFT code relaxed it and the surface before the step. Lower forms may exist. The periodic cell is 12.58 by 12.58 Å at 120°, with about 10 Å of vacuum along z. For this record each method relaxed all but the 35 held atoms again, in that same cell, by our quasi-Newton optimiser on VASP's forces, to 0.015 eV/Å unless a doubt says otherwise.", "dft": "Plane-wave PAW DFT in VASP 6.6.1, with a cutoff of 520 eV, the Γ point alone, Gaussian smearing of 0.01 eV, a dipole correction, and no spin unless a note says so. A value is r²SCAN+rVV10's unless it names another method.", "vibrations": "Each method's force constants are from central differences of its forces, at ±0.03 Å, or ±0.015 Å for an H on C, N, O, F or another H. Only the atoms whose positions are listed move: the added and the reacting groups, some other groups whose bond to H the step stretches, shortens or turns, and some of the atoms that hold them. The others are held in place, and atoms that a translation of the slab relates share their constants.", "bands": "A band gathers nearby modes with one assignment, and gives their summed intensity and their mean wavenumber, weighted by the intensities of r²SCAN+rVV10's modes. Another method's modes, and those with every moving H replaced by D, are matched by overlap, and left out where that is poor. Modes under 300 cm⁻¹ aren't given, nor the slab's own, nor most that are dark because like groups move out of phase. A band's coupling is the kinetic energy that the held neighbours would have as free masses, as a share of its own. It's stated from 4%, where the band is less sure, and the band is left out from 8%, or from 30% for a ligand's own motion. Some that are given still lie among the slab's own phonons, and would mix with them.", "assignments": "Our code makes the assignments, by each bond's share of the potential energy and the bends' kinetic energies. Shares are rough for bends, and for bonds in a ring or a bridge, so a name with a share under half is unsure too. “On” lists a group's bonded neighbours, and a dash says nothing of a bond's order. Symmetric and antisymmetric compare a bridge's bonds to like atoms, and otherwise the like bonds of the atom that is named first. A skeletal bend changes the directions of the named atom's bonds to heavy atoms. Its share is scaled down above 1100 cm⁻¹, where such motion is mostly recoil. A group is called hydrogen-bonded if its H points towards a C, N, O or F within 2.2 Å, and weakly so within 2.6 Å. Those limits are 2.3 and 2.9 Å for a heavier chalcogen or halogen, and 1.8 and 2.05 Å for a hydride. A force constant is the Cartesian one between the bond's two atoms, along the bond, and not a valence one.", "intensities": "An intensity is the usual double-harmonic one, per mole of cells, for only the named directions of the field. The normal one is from the slope of the whole cell's dipole, so it includes the slab's screening, and is that for a field in the vacuum. That slope is found from the forces in fields of ±0.1 V/Å in PBEsol, and otherwise from the displacements. The in-plane one sums both directions, from PBEsol's Born charges by perturbation theory, with no dipole correction. These are rough on so few k-points, and what their sum misses zero by is taken off the slab's own heavy atoms. ", "anharmonicity": "“With anharmonicity” is an estimate for stretches of H, which takes each bond as a Morse oscillator whose exponent is from DFT's forces at ±0.06 Å, with one exponent for all of a carbon's H. It's rough for hydrogen-bonded groups."}, "known_errors": ["Against 27 measured bands of groups on oxides and nitrides, mostly as powders or films, r²SCAN+rVV10's wavenumbers (with anharmonicity for stretches of H, and otherwise harmonic) are a median 1.5% off, or 27 cm⁻¹, with 11 too high. 25 are within 6%, and the worst is 9% off. Of 24 differences of 20 cm⁻¹ or more between like bands, 19 have the right sign, and their median error is 60%. 2 more measured bands couldn't be matched with a calculated one. 1 hadn't finished, and couldn't turn the verdict. That missed our marks, which were a median of 2.5%, nine in ten within 6%, four signs in five, and differences to 50%.", "Intensities weren't checked on surfaces. In 21 measured bands of 8 small gases, r²SCAN+rVV10's are a median 18% off, and lie between 0.7 and 1.6 times the measured ones, which are themselves unsure by 10 to 20%.", "The former's intensities of over 10 km/mol changed by a median of under 1% (at most 87%).", "The former's intensities of over 10 km/mol changed by a median 3% (at most 25%).", "Wavenumbers are unscaled, and are for this one structure at rest, with its periodic images moving in phase. Overtones, Fermi resonances, line widths, temperature, other conformers and sites, and coupling to groups that are held are all left out."], "before_the_step": {"moving_atoms": "Al₂SiC₃H₁₄O₆", "modes_given": "44 of 78", "bands": [{"assignment": "O–H stretch of weakly hydrogen-bonded OH on two Al", "at": "O124", "modes": 1, "harmonic_per_cm": {"r²SCAN+rVV10": 3890, "rev-vdW-DF2": 3753, "PBEsol": 3744}, "with_anharmonicity_per_cm": 3699, "harmonic_with_D_per_cm": 2831, "bond_Å": {"r²SCAN+rVV10": 0.955, "rev-vdW-DF2": 0.966, "PBEsol": 0.967}, "force_constant_eV_per_Å2": 51.3, "hydrogen_bond": "2.22 Å from H to C"}, {"assignment": "O–H stretch of hydrogen-bonded OH on two Al", "at": "O121", "modes": 1, "harmonic_per_cm": {"r²SCAN+rVV10": 3861, "rev-vdW-DF2": 3725, "PBEsol": 3674}, "with_anharmonicity_per_cm": 3666, "harmonic_with_D_per_cm": 2810, "bond_Å": {"r²SCAN+rVV10": 0.956, "rev-vdW-DF2": 0.967, "PBEsol": 0.971}, "force_constant_eV_per_Å2": 50.2, "hydrogen_bond": "2.00 Å from H to C"}, {"assignment": "O–H stretch of OH on two Al", "at": "O123", "modes": 1, "harmonic_per_cm": {"r²SCAN+rVV10": 3859, "rev-vdW-DF2": 3728, "PBEsol": 3757}, "with_anharmonicity_per_cm": 3671, "harmonic_with_D_per_cm": 2809, "normal_intensity_km_per_mol": {"r²SCAN+rVV10": 1.1, "rev-vdW-DF2": 20, "PBEsol": 11}, "bond_Å": {"r²SCAN+rVV10": 0.957, "rev-vdW-DF2": 0.968, "PBEsol": 0.968}, "force_constant_eV_per_Å2": 51.0}, {"assignment": "O–H stretch of weakly hydrogen-bonded OH on two Al", "at": "O122", "modes": 1, "harmonic_per_cm": {"r²SCAN+rVV10": 3853, "rev-vdW-DF2": 3719, "PBEsol": 3716}, "with_anharmonicity_per_cm": 3662, "harmonic_with_D_per_cm": 2803, "bond_Å": {"r²SCAN+rVV10": 0.957, "rev-vdW-DF2": 0.968, "PBEsol": 0.969}, "force_constant_eV_per_Å2": 50.4, "hydrogen_bond": "2.28 Å from H to C"}, {"assignment": "O–H stretch of hydrogen-bonded OH on two Al", "at": "O128", "modes": 1, "harmonic_per_cm": {"r²SCAN+rVV10": 3595, "rev-vdW-DF2": 3441, "PBEsol": 3423}, "with_anharmonicity_per_cm": 3388, "harmonic_with_D_per_cm": 2617, "normal_intensity_km_per_mol": {"r²SCAN+rVV10": 0.1, "rev-vdW-DF2": 0.0, "PBEsol": 0.0}, "bond_Å": {"r²SCAN+rVV10": 0.973, "rev-vdW-DF2": 0.985, "PBEsol": 0.987}, "force_constant_eV_per_Å2": 44.0, "hydrogen_bond": "2.09 Å from H to O"}, {"assignment": "antisymmetric C–H stretch of CH₃ on Si", "at": "C155 C159 C163", "modes": 6, "harmonic_per_cm": {"r²SCAN+rVV10": 3082, "rev-vdW-DF2": 2997, "PBEsol": 3024}, "range_per_cm": [3071, 3098], "with_anharmonicity_per_cm": 2953, "harmonic_with_D_per_cm": 2279, "normal_intensity_km_per_mol": {"r²SCAN+rVV10": 32, "rev-vdW-DF2": 30, "PBEsol": 20}, "in_plane_intensity_km_per_mol": {"PBEsol": 54}, "bond_Å": {"r²SCAN+rVV10": 1.095, "rev-vdW-DF2": 1.104, "PBEsol": 1.105}, "force_constant_eV_per_Å2": 29.8}, {"assignment": "symmetric C–H stretch of CH₃ on Si", "at": "C155 C159 C163", "modes": 3, "harmonic_per_cm": {"r²SCAN+rVV10": 2998, "rev-vdW-DF2": 2922, "PBEsol": 2936}, "range_per_cm": [2993, 3003], "with_anharmonicity_per_cm": 2870, "harmonic_with_D_per_cm": 2154, "normal_intensity_km_per_mol": {"r²SCAN+rVV10": 2.7, "rev-vdW-DF2": 2.0, "PBEsol": 1.8}, "in_plane_intensity_km_per_mol": {"PBEsol": 25}, "bond_Å": {"r²SCAN+rVV10": 1.095, "rev-vdW-DF2": 1.104, "PBEsol": 1.105}, "force_constant_eV_per_Å2": 29.8}, {"assignment": "antisymmetric deformation of CH₃ on Si", "at": "C155 C159 C163", "modes": 6, "harmonic_per_cm": {"r²SCAN+rVV10": 1484, "rev-vdW-DF2": 1443, "PBEsol": 1418}, "range_per_cm": [1448, 1489], "harmonic_with_D_per_cm": 1071, "normal_intensity_km_per_mol": {"r²SCAN+rVV10": 9.7, "rev-vdW-DF2": 9.0, "PBEsol": 11}, "in_plane_intensity_km_per_mol": {"PBEsol": 3.9}}, {"assignment": "umbrella of CH₃ on Si", "at": "C155 C159 C163", "modes": 3, "harmonic_per_cm": {"r²SCAN+rVV10": 1246, "rev-vdW-DF2": 1217, "PBEsol": 1187}, "range_per_cm": [1237, 1257], "by_field_per_cm": {"normal": 1255, "in_plane": 1242}, "harmonic_with_D_per_cm": 992, "normal_intensity_km_per_mol": {"r²SCAN+rVV10": 31, "rev-vdW-DF2": 28, "PBEsol": 34}, "in_plane_intensity_km_per_mol": {"PBEsol": 100}}, {"assignment": "bend of OH on two Al", "at": "O128", "modes": 1, "harmonic_per_cm": {"r²SCAN+rVV10": 949, "rev-vdW-DF2": 946, "PBEsol": 938}}, {"assignment": "Si–O stretch of O on two Al and Si", "at": "O114", "share_percent": 33, "mixed_with": "bend of OH on two Al (26%); skeletal bend at Si on three C and O (20%)", "modes": 1, "harmonic_per_cm": {"r²SCAN+rVV10": 938, "rev-vdW-DF2": 907, "PBEsol": 903}, "bond_Å": {"r²SCAN+rVV10": 1.65, "rev-vdW-DF2": 1.666, "PBEsol": 1.662}, "force_constant_eV_per_Å2": 22.7}, {"assignment": "bend of OH on two Al", "at": "O128", "share_percent": 50, "mixed_with": "Si–O stretch of O on two Al and Si (17%)", "modes": 1, "harmonic_per_cm": {"r²SCAN+rVV10": 905, "rev-vdW-DF2": 879, "PBEsol": 868}}, {"assignment": "rock of CH₃ on Si", "at": "C155 C159 C163", "share_percent": 57, "mixed_with": "bend of OH on two Al (22%)", "modes": 2, "harmonic_per_cm": {"r²SCAN+rVV10": 842, "rev-vdW-DF2": 822, "PBEsol": 812}, "range_per_cm": [840, 852]}, {"assignment": "bend of OH on two Al", "at": "O121 O122 O123 O124", "share_percent": 57, "mixed_with": "rock of CH₃ on Si (26%)", "modes": 5, "harmonic_per_cm": {"r²SCAN+rVV10": 827, "rev-vdW-DF2": 808, "PBEsol": 794}, "range_per_cm": [807, 860], "by_field_per_cm": {"normal": 853, "in_plane": 826}, "harmonic_with_D_per_cm": 669}, {"assignment": "rock of CH₃ on Si", "at": "C155 C159 C163", "share_percent": 57, "modes": 2, "harmonic_per_cm": {"r²SCAN+rVV10": 761, "rev-vdW-DF2": 744, "PBEsol": 729}, "range_per_cm": [758, 763]}, {"assignment": "antisymmetric Si–C stretch of CH₃ on Si", "at": "C155 C159 C163", "share_percent": 45, "mixed_with": "Al–O stretch of OH on two Al (25%)", "modes": 2, "harmonic_per_cm": {"r²SCAN+rVV10": 666, "rev-vdW-DF2": 648, "PBEsol": 644}, "range_per_cm": [661, 667], "bond_Å": {"r²SCAN+rVV10": 1.881, "rev-vdW-DF2": 1.893, "PBEsol": 1.885}, "force_constant_eV_per_Å2": 13.9}, {"assignment": "rock of CH₃ on Si", "at": "C155 C159 C163", "share_percent": 49, "mixed_with": "antisymmetric Si–C stretch of CH₃ on Si (26%)", "modes": 2, "harmonic_per_cm": {"r²SCAN+rVV10": 660, "rev-vdW-DF2": 647, "PBEsol": 637}, "harmonic_with_D_per_cm": 507}, {"assignment": "symmetric Si–C stretch of CH₃ on Si", "at": "C155 C159 C163", "share_percent": 61, "modes": 1, "harmonic_per_cm": {"r²SCAN+rVV10": 639, "rev-vdW-DF2": 619, "PBEsol": 622}, "bond_Å": {"r²SCAN+rVV10": 1.882, "rev-vdW-DF2": 1.894, "PBEsol": 1.887}, "force_constant_eV_per_Å2": 13.7}, {"assignment": "torsion of CH₃ on Si", "at": "C155 C159 C163", "share_percent": 47, "mixed_with": "skeletal bend at OH on two Al (15%); skeletal bend at Al on six O (15%)", "coupling_percent": 29, "modes": 4, "harmonic_per_cm": {"r²SCAN+rVV10": 343, "rev-vdW-DF2": 332, "PBEsol": 328}, "range_per_cm": [321, 355], "by_field_per_cm": {"normal": 330, "in_plane": 346}}], "strongest_left_out_for_their_coupling": ["bend of OH on two Al", "Al–O stretch of OH on two Al", "skeletal bend at Al on six O", "antisymmetric Al–O stretch of OH on two Al", "skeletal bend at OH on two Al", "skeletal bend at Si on three C and O"], "agreement": "rev-vdW-DF2's wavenumbers lie a mean 2.8% below r²SCAN+rVV10's, and it agrees on the order of 27 of 27 pairs of bands 20 to 200 cm⁻¹ apart. PBEsol's wavenumbers lie a mean 3.5% below r²SCAN+rVV10's, and it agrees on the order of 26 of 27 pairs of bands 20 to 200 cm⁻¹ apart."}, "after_the_step": {"moving_atoms": "Al₅C₅H₂₀O₆", "modes_given": "65 of 108", "bands": [{"assignment": "O–H stretch of weakly hydrogen-bonded OH on two Al", "at": "O124", "modes": 1, "harmonic_per_cm": {"r²SCAN+rVV10": 3861, "rev-vdW-DF2": 3728, "PBEsol": 3732}, "with_anharmonicity_per_cm": 3673, "harmonic_with_D_per_cm": 2810, "bond_Å": {"r²SCAN+rVV10": 0.957, "rev-vdW-DF2": 0.968, "PBEsol": 0.969}, "force_constant_eV_per_Å2": 50.6, "hydrogen_bond": "2.27 Å from H to C"}, {"assignment": "O–H stretch of OH on two Al", "at": "O122", "modes": 1, "harmonic_per_cm": {"r²SCAN+rVV10": 3859, "rev-vdW-DF2": 3725, "PBEsol": 3755}, "with_anharmonicity_per_cm": 3672, "harmonic_with_D_per_cm": 2809, "bond_Å": {"r²SCAN+rVV10": 0.958, "rev-vdW-DF2": 0.968, "PBEsol": 0.968}, "force_constant_eV_per_Å2": 51.0}, {"assignment": "O–H stretch of weakly hydrogen-bonded OH on two Al", "at": "O123", "modes": 1, "harmonic_per_cm": {"r²SCAN+rVV10": 3786, "rev-vdW-DF2": 3662, "PBEsol": 3637}, "with_anharmonicity_per_cm": 3590, "harmonic_with_D_per_cm": 2757, "bond_Å": {"r²SCAN+rVV10": 0.961, "rev-vdW-DF2": 0.971, "PBEsol": 0.974}, "force_constant_eV_per_Å2": 49.1, "hydrogen_bond": "2.46 Å from H to C"}, {"assignment": "O–H stretch of hydrogen-bonded OH on two Al", "at": "O121", "modes": 1, "harmonic_per_cm": {"r²SCAN+rVV10": 3619, "rev-vdW-DF2": 3485, "PBEsol": 3410}, "with_anharmonicity_per_cm": 3395, "harmonic_with_D_per_cm": 2636, "bond_Å": {"r²SCAN+rVV10": 0.967, "rev-vdW-DF2": 0.979, "PBEsol": 0.985}, "force_constant_eV_per_Å2": 44.8, "hydrogen_bond": "1.96 Å from H to C"}, {"assignment": "O–H stretch of hydrogen-bonded OH on three Al", "at": "O128", "modes": 1, "harmonic_per_cm": {"r²SCAN+rVV10": 3209, "rev-vdW-DF2": 3039, "PBEsol": 2950}, "with_anharmonicity_per_cm": 2952, "harmonic_with_D_per_cm": 2337, "bond_Å": {"r²SCAN+rVV10": 0.995, "rev-vdW-DF2": 1.01, "PBEsol": 1.017}, "force_constant_eV_per_Å2": 35.3, "hydrogen_bond": "1.80 Å from H to O"}, {"assignment": "antisymmetric C–H stretch of CH₃ on Al", "at": "C172 C176 C181 C185 C189", "modes": 10, "harmonic_per_cm": {"r²SCAN+rVV10": 3059, "rev-vdW-DF2": 2978, "PBEsol": 3008}, "range_per_cm": [3046, 3077], "by_field_per_cm": {"normal": 3054, "in_plane": 3060}, "with_anharmonicity_per_cm": 2929, "harmonic_with_D_per_cm": 2260, "normal_intensity_km_per_mol": {"r²SCAN+rVV10": 32, "rev-vdW-DF2": 29, "PBEsol": 19}, "in_plane_intensity_km_per_mol": {"PBEsol": 130}, "bond_Å": {"r²SCAN+rVV10": 1.097, "rev-vdW-DF2": 1.105, "PBEsol": 1.106}, "force_constant_eV_per_Å2": 29.4}, {"assignment": "symmetric C–H stretch of CH₃ on Al", "at": "C172 C176 C181 C185 C189", "modes": 5, "harmonic_per_cm": {"r²SCAN+rVV10": 2971, "rev-vdW-DF2": 2898, "PBEsol": 2911}, "range_per_cm": [2958, 2992], "by_field_per_cm": {"normal": 2981, "in_plane": 2968}, "with_anharmonicity_per_cm": 2842, "harmonic_with_D_per_cm": 2134, "normal_intensity_km_per_mol": {"r²SCAN+rVV10": 19, "rev-vdW-DF2": 17, "PBEsol": 13}, "in_plane_intensity_km_per_mol": {"PBEsol": 69}, "bond_Å": {"r²SCAN+rVV10": 1.098, "rev-vdW-DF2": 1.106, "PBEsol": 1.107}, "force_constant_eV_per_Å2": 29.2}, {"assignment": "antisymmetric deformation of CH₃ on Al", "at": "C172 C176 C181 C185 C189", "modes": 10, "harmonic_per_cm": {"r²SCAN+rVV10": 1456, "rev-vdW-DF2": 1415, "PBEsol": 1390}, "range_per_cm": [1437, 1482], "harmonic_with_D_per_cm": 1052, "normal_intensity_km_per_mol": {"r²SCAN+rVV10": 7.4, "rev-vdW-DF2": 6.9, "PBEsol": 9.2}, "in_plane_intensity_km_per_mol": {"PBEsol": 8.5}}, {"assignment": "bend of OH on three Al", "at": "O128", "modes": 1, "harmonic_per_cm": {"r²SCAN+rVV10": 1276, "rev-vdW-DF2": 1254, "PBEsol": 1250}, "harmonic_with_D_per_cm": 936}, {"assignment": "umbrella of CH₃ on Al", "at": "C172 C176 C181 C185", "modes": 4, "harmonic_per_cm": {"r²SCAN+rVV10": 1204, "rev-vdW-DF2": 1177, "PBEsol": 1150}, "range_per_cm": [1193, 1230], "by_field_per_cm": {"normal": 1216, "in_plane": 1197}, "harmonic_with_D_per_cm": 943, "normal_intensity_km_per_mol": {"r²SCAN+rVV10": 50, "rev-vdW-DF2": 43, "PBEsol": 51}, "in_plane_intensity_km_per_mol": {"PBEsol": 84}}, {"assignment": "umbrella of CH₃ on Al", "at": "C189", "modes": 1, "harmonic_per_cm": {"r²SCAN+rVV10": 1091, "rev-vdW-DF2": 1085, "PBEsol": 1027}, "harmonic_with_D_per_cm": 860, "normal_intensity_km_per_mol": {"r²SCAN+rVV10": 26, "rev-vdW-DF2": 21, "PBEsol": 29}, "in_plane_intensity_km_per_mol": {"PBEsol": 190}}, {"assignment": "bend of OH on two Al", "at": "O121", "modes": 1, "harmonic_per_cm": {"r²SCAN+rVV10": 1032, "rev-vdW-DF2": 1013, "PBEsol": 1034}, "harmonic_with_D_per_cm": 764}, {"assignment": "bend of OH on two Al", "at": "O123 O124", "share_percent": 76, "mixed_with": "rock of CH₃ on Al (16%)", "coupling_percent": 5, "modes": 2, "harmonic_per_cm": {"r²SCAN+rVV10": 878, "rev-vdW-DF2": 853, "PBEsol": 847}, "range_per_cm": [876, 887], "by_field_per_cm": {"normal": 886, "in_plane": 878}}, {"assignment": "bend of OH on three Al", "at": "O128", "share_percent": 79, "coupling_percent": 5, "modes": 1, "harmonic_per_cm": {"r²SCAN+rVV10": 852, "rev-vdW-DF2": 841, "PBEsol": 862}}, {"assignment": "rock of CH₃ on Al", "at": "C189", "share_percent": 41, "mixed_with": "antisymmetric Al–O stretch of O on three Al (21%); bend of OH on two Al (17%)", "modes": 1, "harmonic_per_cm": {"r²SCAN+rVV10": 823, "rev-vdW-DF2": 788, "PBEsol": 794}}, {"assignment": "bend of OH on two Al", "at": "O122", "coupling_percent": 8, "modes": 1, "harmonic_per_cm": {"r²SCAN+rVV10": 811, "rev-vdW-DF2": 792, "PBEsol": 780}, "harmonic_with_D_per_cm": 642}, {"assignment": "antisymmetric Al–O stretch of O on three Al", "at": "O114", "share_percent": 59, "modes": 1, "harmonic_per_cm": {"r²SCAN+rVV10": 791, "rev-vdW-DF2": 760, "PBEsol": 765}, "bond_Å": {"r²SCAN+rVV10": 1.78, "rev-vdW-DF2": 1.795, "PBEsol": 1.789}, "force_constant_eV_per_Å2": 13.5}, {"assignment": "rock of CH₃ on Al", "at": "C172 C176 C181 C185", "share_percent": 68, "modes": 4, "harmonic_per_cm": {"r²SCAN+rVV10": 732, "rev-vdW-DF2": 721, "PBEsol": 714}, "range_per_cm": [717, 747], "harmonic_with_D_per_cm": 629}, {"assignment": "Al–O stretch of OH on two Al", "at": "O123 O124", "share_percent": 41, "coupling_percent": 6, "modes": 3, "harmonic_per_cm": {"r²SCAN+rVV10": 673, "rev-vdW-DF2": 657, "PBEsol": 657}, "range_per_cm": [645, 687], "by_field_per_cm": {"normal": 683, "in_plane": 672}, "bond_Å": {"r²SCAN+rVV10": 1.817, "rev-vdW-DF2": 1.827, "PBEsol": 1.827}, "force_constant_eV_per_Å2": 10.8}, {"assignment": "antisymmetric Al–C stretch of CH₃ on Al", "at": "C176 C181 C185", "share_percent": 33, "mixed_with": "rock of CH₃ on Al (27%)", "modes": 2, "harmonic_per_cm": {"r²SCAN+rVV10": 646, "rev-vdW-DF2": 630, "PBEsol": 631}, "range_per_cm": [632, 650], "bond_Å": {"r²SCAN+rVV10": 1.969, "rev-vdW-DF2": 1.98, "PBEsol": 1.976}, "force_constant_eV_per_Å2": 11.5}, {"assignment": "rock of CH₃ on Al", "at": "C172 C176 C181 C185 C189", "share_percent": 46, "mixed_with": "bend of OH on two Al (13%); antisymmetric Al–C stretch of CH₃ on Al (9%)", "coupling_percent": 4, "modes": 7, "harmonic_per_cm": {"r²SCAN+rVV10": 634, "rev-vdW-DF2": 622, "PBEsol": 618}, "range_per_cm": [559, 657], "harmonic_with_D_per_cm": 505}, {"assignment": "antisymmetric Al–C stretch of CH₃ on Al", "at": "C172 C189", "share_percent": 31, "coupling_percent": 8, "modes": 2, "harmonic_per_cm": {"r²SCAN+rVV10": 592, "rev-vdW-DF2": 578, "PBEsol": 575}, "range_per_cm": [569, 596], "by_field_per_cm": {"normal": 572, "in_plane": 594}, "bond_Å": {"r²SCAN+rVV10": 2.001, "rev-vdW-DF2": 2.012, "PBEsol": 2.008}, "force_constant_eV_per_Å2": 9.7}, {"assignment": "symmetric Al–C stretch of CH₃ on Al", "at": "C172 C176 C181 C185 C189", "share_percent": 44, "coupling_percent": 20, "modes": 3, "harmonic_per_cm": {"r²SCAN+rVV10": 520, "rev-vdW-DF2": 505, "PBEsol": 505}, "range_per_cm": [509, 547], "bond_Å": {"r²SCAN+rVV10": 1.983, "rev-vdW-DF2": 1.993, "PBEsol": 1.99}, "force_constant_eV_per_Å2": 10.7}, {"assignment": "torsion of CH₃ on Al", "at": "C189", "share_percent": 65, "coupling_percent": 17, "modes": 1, "harmonic_per_cm": {"r²SCAN+rVV10": 318, "rev-vdW-DF2": 298, "PBEsol": 307}, "harmonic_with_D_per_cm": 271, "lower_modes": "Most of the intensity with this assignment is in modes under 300 cm⁻¹, which aren't given, if all three directions of the field are summed."}], "strongest_left_out_for_their_coupling": ["Al–O stretch of OH on two Al", "bend of OH on two Al", "skeletal bend at Al on six O", "skeletal bend at Al on two C and two O", "skeletal bend at OH on two Al", "Al–O stretch of O on three Al"], "agreement": "rev-vdW-DF2's wavenumbers lie a mean 2.8% below r²SCAN+rVV10's, and it agrees on the order of 51 of 51 pairs of bands 20 to 200 cm⁻¹ apart. PBEsol's wavenumbers lie a mean 3.2% below r²SCAN+rVV10's, and it agrees on the order of 48 of 51 pairs of bands 20 to 200 cm⁻¹ apart."}, "difference_spectrum": {"about": "r²SCAN+rVV10's harmonic spectrum of the moving groups alone, after the step less before, for a field along the normal, with Gaussian lines 20 cm⁻¹ wide at half height. These are its largest peaks above 1140 cm⁻¹ that come from the bands given, each as the km/mol of one line of the same height. A band that only shifts makes a loss beside a gain, though one of the two can be too low or too weak to be listed. Gases aren't included. Nor are any groups that were held, whose intensities can change by as much or more, as an adsorbate screens or turns them.", "peaks": [{"per_cm": 3889, "mostly": "O–H stretch of weakly hydrogen-bonded OH on two Al"}, {"per_cm": 3861, "mostly": "O–H stretch of hydrogen-bonded OH on two Al"}, {"per_cm": 3786, "mostly": "O–H stretch of weakly hydrogen-bonded OH on two Al"}, {"per_cm": 3619, "mostly": "O–H stretch of hydrogen-bonded OH on two Al"}, {"per_cm": 3081, "loss": 28, "mostly": "antisymmetric C–H stretch of CH₃ on Si"}, {"per_cm": 3053, "mostly": "antisymmetric C–H stretch of CH₃ on Al"}, {"per_cm": 2990, "mostly": "symmetric C–H stretch of CH₃ on Al"}, {"per_cm": 1490, "loss": 9.0, "mostly": "antisymmetric deformation of CH₃ on Si"}, {"per_cm": 1278, "mostly": "bend of OH on three Al"}, {"per_cm": 1256, "loss": 27, "mostly": "umbrella of CH₃ on Si"}, {"per_cm": 1226, "gain": 21, "mostly": "umbrella of CH₃ on Al"}, {"per_cm": 1210, "gain": 24, "mostly": "umbrella of CH₃ on Al"}], "held_groups": "By PBEsol's forces in fields of ±0.1 V/Å, and with each bond as a local mode, the held bonds' stretches' summed normal intensity goes from 61 to 131 km/mol for 15 O–H."}, "run_times": ["r²SCAN+rVV10 relaxation in VASP, after a rough warm-up in PBEsol, 2 runs (166 to 175 atoms): 758 to 1,407 s each on 32 vCPUs (AMD EPYC, Intel Xeon).", "r²SCAN+rVV10 force constants and dipole derivatives by finite differences in VASP, after a rough warm-up in PBEsol, 23 runs (166 to 175 atoms): 1,458 to 12,776 s each on 32 vCPUs (AMD EPYC, Intel Xeon).", "rev-vdW-DF2 relaxation in VASP, after a rough warm-up in PBEsol, 2 runs (166 to 175 atoms): 896 to 1,463 s each on 16 vCPUs (AMD EPYC, Intel Xeon).", "rev-vdW-DF2 force constants and dipole derivatives by finite differences in VASP, after a rough warm-up in PBEsol, 17 runs (166 to 175 atoms): 799 to 10,551 s each on 16 vCPUs (AMD EPYC, Intel Xeon).", "PBEsol relaxation in VASP, after a rough warm-up in PBEsol, 2 runs (166 to 175 atoms): 780 to 951 s each on 16 vCPUs (AMD EPYC).", "PBEsol force constants and dipole derivatives by finite differences in VASP, after a rough warm-up in PBEsol, 17 runs (166 to 175 atoms): 470 to 3,956 s each on 16 vCPUs (AMD EPYC, Intel Xeon).", "PBEsol Born charges by perturbation theory in VASP, after a rough warm-up in PBEsol, 2 runs (166 to 175 atoms): 4,115 to 6,927 s each on 16 vCPUs (AMD EPYC).", "PBEsol forces in two fields along the normal in VASP, after a rough warm-up in PBEsol, 2 runs (166 to 175 atoms): 584 to 591 s each on 16 vCPUs (AMD EPYC, Intel Xeon)."]}